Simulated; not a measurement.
{"formula": "Mg3Si6P8", "space_group": "P4_332", "property": "point defect", "of": {"defect": "C on P's site", "site": ["P", "8c", 0.3537, 0.3537, 0.3537]}, "method": {"name": "HSE06 supercell at one k-point, with the atoms held where r²SCAN left them after a search in PBEsol, and corrected for its size", "program": "VASP 6.6.1, with our DFT code for the band gap and the permittivities, and pydefect 0.10.1 for the correction"}, "notes": ["Only the nearest neighbours are listed, so longer bonds may be left out.", "The remaining notes are on the crystal's structure and ground state.", "The gap in r²SCAN is typically 20 to 30% too narrow, by our tests."], "caution": "Some of these results are doubtful; see the notes after them.", "structure": {"cell": {"a": 11.287}, "sites": [["Mg", "4a", 0.125, 0.125, 0.125], ["Mg", "8c", 0.4888, 0.4888, 0.4888], ["Si", "24e", 0.049, 0.3198, 0.4205], ["P", "8c", 0.3537, 0.3537, 0.3537], ["P", "24e", 0.1117, 0.1374, 0.3757]], "relaxed_in": "r²SCAN", "starting_structure": "a calculated one from the Open Quantum Materials Database"}, "values": {"host_band_gap_eV": 2.69, "stable_charges": [1, -1], "transition_levels": [{"charges": "+1/-1", "above_valence_band_eV": 0.7, "below_conduction_band_eV": 1.99}]}, "ground_state": {"method": "r²SCAN", "program": "our DFT code", "energy_above_hull_meV_per_atom": 8, "magnetic_order": "none"}, "notes_on_the_results": {"notes": ["Charges from +1 to −1 were calculated, in a supercell of 68 atoms whose images lie 11.3 Å apart. There, at one mean-value k-point, away from Γ, VASP relaxed ten defect structures with PBEsol, and then, with r²SCAN, the best at each charge that the defect held. A relaxation stops, often at its first step in the second functional, once it is predicted to gain under 4 meV more in the first or 8 meV in the second, and that gain is counted. One that runs out of steps may have up to 50 meV left. The size correction (after Kumagai and Oba) uses a static permittivity of 10.9. Of two sites it is on the one that is lowest at a charge of −1, by 0.22 eV in PBEsol. Its other charges were started only there, and on another site its levels may differ.", "VASP then ran HSE06 on three of the defect's structures and on the perfect cell, with the atoms held. Those are the states that were stable in r²SCAN or might become so, and the hybrid hasn't tested any other charge. The valence-band top is the perfect cell's highest level, moved by r²SCAN's step from its k-point to the true top, and the gap of 2.7 eV is HSE06's by our DFT code.", "As the Fermi level rises through the gap, the defect's charge goes from +1 to −1. (+1/−1) lies 0.70 eV above the valence-band top and 1.99 eV below the conduction-band bottom. It takes more than one electron at once (negative U), and there the charge 0 lies 0.12 eV higher.", "Counting from the valence-band top, the study from r²SCAN's energies, in the same gap, has (+1/0) at 0.67 eV; (0/−1) at 0.69 eV.", "At a charge of −1, it has 3 Si at 1.92 Å and 1 Mg at 2.29 Å, where P had 3 Si at 2.32 Å and 1 Mg at 2.64 Å. At a charge of +1, it has 3 Si at 1.84 to 1.92 Å and 1 Mg at 2.27 Å, where P had 3 Si at 2.32 Å and 1 Mg at 2.64 Å, and lies 0.3 Å off the site, and 2 Si atoms have moved 0.6 to 0.8 Å off their sites.", "HSE06 often makes so wide a gap too narrow, by a few tenths of an eV or, in the widest, by over 2 eV, so levels may lie further from one edge or both than is given, and one just inside the true gap may be missed."], "on_the_method": {"known_error": "Only two deep acceptors' levels were checked, which were 0.06 and 0.13 eV deeper than measured."}}, "run_times": {"this_property": ["Our DFT code, r²SCAN single point (68 atoms, 2×2×2 k-mesh): 41 s on 4 vCPUs (Intel Xeon).", "Our DFT code, HSE06 single point with band energies (68 atoms, 4 k-points, bands at 3 k-points): 6.2 min on 32 vCPUs (Intel Xeon).", "Our DFT code, r²SCAN single point with band energies (68 atoms, 3×3×3 k-mesh, bands at 4 k-points): 40 s on 16 vCPUs (Intel Xeon).", "Our DFT code, r²SCAN DFPT Γ-point phonons, permittivity and Born charges with their ground state (68 atoms, 3×3×3 k-mesh, further k-points of its own for the field's response): 6.9 min on 16 vCPUs (Intel Xeon).", "pydefect, finite-size charge corrections, 11 runs: 2 to 4 s each on 4 vCPUs (Intel Xeon), summing to 24 s.", "Its runs, timed or not, include those on the perfect crystal, and the semilocal search for the defect's structures."]}}